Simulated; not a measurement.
{"formula": "EuCuIn4", "space_group": "Cmcm", "property": "optical response and colour of a metal", "method": {"name": "r²SCAN", "program": "dft", "known_error": "In our tests on 21 metals, its reflectance near 633 nm missed the measured one by 4 percentage points in the median, but by 19 to 28 in copper, TiN and AuAl₂, and in an earlier test by 38 in VN."}, "notes": ["The spectrum is that of independent particles, without local fields or spin–orbit coupling. The free electrons' damping isn't calculated, but taken as 0.1 eV. The transitions between bands are smeared by 0.1 eV, and their lifetimes, which would smooth peaks and dips, are left out.", "A reflectance is a flat surface's at normal incidence, and the colour is that of its mirror reflection in daylight. They and ε are means over polarisations. The film is free-standing and has that mean ε, and the sunlight is AM1.5G. The sphere is far smaller than the wavelength, and a value for a range is a mean over photon energy.", "These are the figures of the magnetic order that is given, and can change much with that order. The plasma energy and colour can be far off if the moments are false. r²SCAN misplaces the f levels of Eu, so the transitions from or to them are unreliable.", "The lowest plasmon is taken as the first energy at which ε₁ rises through zero with an ε₂ under 2, or under 5 if that zero is sharp. The strongest peak of energy loss can lie far higher. Over 8 eV ε₁ often grazes zero, so the plasmon can be many eV wide, and another zero could have counted. Its energy hasn't been tested against measurement.", "The remaining notes are on the crystal's structure and ground state.", "r²SCAN puts Eu's filled 4f levels too high, which narrows the gap of a compound of divalent Eu or closes it, and its volume can be 5% too small.", "r²SCAN can choose the wrong magnetic order in a metal."], "values": {"unscreened_plasma_energy_of_free_electrons_eV": 4.09, "least_unscreened_plasma_energy_over_polarisations_eV": 3.8, "polarisation_of_plasmon_and_onset": "along a", "lowest_plasmon_eV": 11.73, "interband_onset_eV": null, "reflectance_percent": {"450 nm": 67, "550 nm": 70, "633 nm": 72, "650 nm": 72}, "permittivity_at_633_nm": {"ε1": -17, "ε2": 26}, "interband_ε2": {"0.5 eV": 105, "0.75 eV": 71, "1 eV": 53, "1.25 eV": 41, "1.5 eV": 43, "2 eV": 24, "3 eV": 12, "5 eV": 4.4}, "plasmonic_quality_−ε1/ε2_at_633_nm": 0.68, "colour_CIELAB": {"L*": 87, "a*": 1, "b*": 2, "C*": 2}, "sunlight_absorbed_by_an_opaque_piece_percent": 29, "daylight_through_a_10_nm_film_percent": 18, "width_of_hyperbolic_range_eV": 0.0, "absorption_of_a_small_sphere_in_water_um2_per_um3": {"400 to 700 nm": 13, "700 to 1350 nm": 3.2}, "mean_interband_ε2_from_800_to_2500_nm": 59}, "structure": {"cell": {"a": 4.501, "b": 16.994, "c": 7.363}, "sites": [["Eu", "4c", 0, 0.3807, 0.25], ["Cu", "4c", 0, 0.7268, 0.25], ["In", "4a", 0, 0, 0], ["In", "4c", 0, 0.5721, 0.25], ["In", "8f", 0, 0.186, 0.0488]], "relaxed_in": "r²SCAN", "starting_structure": "a measured one from the Crystallography Open Database"}, "ground_state": {"method": "r²SCAN", "program": "dft", "energy_above_hull_meV_per_atom": 0, "magnetic_order": "antiferromagnetic"}, "notes_on_the_results": {"notes": ["The free electrons' plasma energy is 4.09 eV (4.5 along a, 3.8 along b and 4.0 along c). The plasmon is given for light polarised along a, where the crystal conducts best. With the transitions between bands, the lowest plasmon lies at 11.73 eV, where that polarisation's ε₁ rises through zero and ε₂, with the free electrons' part, is 0.31.", "For light polarised along a, the ε₂ of the transitions between bands is already over 1 at 0.3 eV, the lowest energy that is looked at, so no onset is given. A clear window, in which it stays under 1 just above the plasmon, is looked for only where the plasmon lies under 5 eV.", "At 633 nm, depending on the polarisation, it reflects 72% along a, 74% along b and 69% along c, a contrast of 5 points.", "The absorption of a small sphere of it in water has no strong, clear peak between 0.5 and 5 eV, but rises to 114 μm² per μm³ by 5 eV. The sphere's plasmon needs ε₁ near −3.5 and a small ε₂."]}, "run_times": {"this_property": ["r²SCAN single point with independent-particle optics (24 atoms, 192 k-points, 205 empty bands, spin-polarised): 4.6 h on 32 vCPUs (AMD EPYC)."]}}